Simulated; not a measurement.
{"formula": "K2PdSe10", "space_group": "Pbam", "property": "each d shell's own U and V, and the gap and moments with them", "method": {"name": "linear response for U and V, starting from the crystal as relaxed in r²SCAN+rVV10", "program": "dft", "settings": {"element": "Pd"}, "run_in": "PBEsol+U+V", "as_run": ["The DFT code calculated U and V by linear response in PBEsol, without spin and with no atom moved, and repeated that until they were self-consistent."], "by_quantity": ["band gap: PBEsol with its own U and V"], "in_general": "U, the repulsion within a d shell, and V, that with the ligands' p shells, come from their occupations' response to shifted levels, self-consistently in PBEsol, on the ground state's structure and magnetic order. A U belongs to its functional and orbitals, here the 2+ ions'. Gaps missed measured ones by 0.7 eV on average. A 3d oxide's valence top can be falsely O p, as in LiCoO₂. The DFT code calculates the states, their responses and each U and V. Our own scripts take means, gaps and orbitals' shares from its outputs, and the middle of any V that it gives only as a range.", "caveats": ["U and V are calculated, but the orbitals on which they act were chosen here partly for giving gaps nearer to some measured ones, perhaps including this crystal's."]}, "notes": ["The DFT code calculated U and V by linear response in PBEsol, without spin and with no atom moved, and repeated that until they were self-consistent."], "structure": {"cell": {"a": 8.32, "b": 16.477, "c": 10.994}, "sites": [["K", "4g", 0.2234, 0.1222, 0], ["K", "4h", 0.2428, 0.387, 0.5], ["Pd", "4e", 0, 0, 0.2513], ["Se", "4g", 0.1443, 0.409, 0], ["Se", "4h", 0.1758, 0.1779, 0.5], ["Se", "8i", 0.0337, 0.8535, 0.2315], ["Se", "8i", 0.1539, 0.6516, 0.3318], ["Se", "8i", 0.2011, 0.3238, 0.1673], ["Se", "8i", 0.2085, 0.5167, 0.2701]], "relaxed_in": "r²SCAN+rVV10", "starting_structure": "a measured one from the Crystallography Open Database"}, "values": {"mean_U_by_linear_response_in_eV": 7.76, "mean_V_to_the_ligands_by_linear_response_in_eV": 0.61, "band_gap_by_PBEsol+U+V_in_eV": 0.9, "largest_moment_of_an_atom_by_PBEsol+U+V_in_μB": 0, "d_share_of_the_valence-band_top_by_PBEsol+U+V_in_%": 2}, "notes_on_the_results": {"notes": ["U: Pd 7.76 eV. V: Pd–Se 0.59 to 0.62 eV at 2.44 Å.", "Raising the d levels of one Pd atom drives electrons out of its shell at 0.188 per eV with the potential held, and at 0.0784 once the other electrons have responded. U is roughly the difference of those two rates' reciprocals.", "Occupations of the natural d orbitals, out of 1: Pd, 9.07 electrons, 0.98 × 2, 0.96 × 2, 0.67 of each spin.", "Band gap: U and V give 0.90 eV, the same U alone gives 0.89 eV, and plain PBEsol gives 0.75 eV.", "Within 0.3 eV of the k-mesh's band edges, the valence band is 94% Se p, and the conduction band 84% Se p. Here d is counted on the 2+ ions' orbitals."]}, "run_times": {"this_calculation": ["PBEsol+U+V self-consistent Hubbard parameters by DFPT with ground states and bands (52 atoms, 2 k-points, 2-point q-mesh): 34 min on 60 vCPUs (Intel Xeon)."]}}